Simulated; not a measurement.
{"formula": "PbOsF7", "space_group": "P-1", "property": "refractive index and optical absorption", "method": {"name": "r²SCAN+rVV10 by independent particles, moved to HSE06's gap, without excitons, local fields, phonons or spin–orbit coupling", "program": "dft", "known_error": "We have no test on magnets, and in our tests on 54 other crystals with direct gaps over 1.2 eV, it missed the refractive index measured below the gap by 3% on average."}, "notes": ["Spin–orbit coupling, which is left out, may change the gap and this spectrum.", "The onsets share the error of HSE06's gap. In our one test on a magnet of a 4d or 5d metal HSE06's gap was about 2 eV wider than the measured one, and in 44 magnetic insulators of 3d metals it missed by 0.7 eV on average.", "The remaining notes are on the crystal's structure and ground state.", "Without a U, the gap in r²SCAN+rVV10 of a compound with moments on an open d shell can be several times too narrow.", "With spin–orbit coupling a gap in r²SCAN+rVV10 is usually too narrow, so it needn't be nearer the real one than the gap without.", "The magnetic orders were compared without spin–orbit coupling, which is strong on Os, and can change which is lowest.", "r²SCAN+rVV10 can choose the wrong magnetic order, or give one to a crystal that really has none."], "caution": "The crystal's structure or ground state is in some doubt; see the notes after the results.", "values": {"refractive_index_at_long_wavelengths": 1.78, "electronic_permittivity": 3.18, "refractive_index_at_589_nm": 1.81, "refractive_index_at_589_nm_by_polarisation": {"at 40° from a": 1.8, "nearly perpendicular to the ac plane": 1.82, "at 29° from c": 1.82}, "birefringence_at_long_wavelengths": 0.02, "birefringence_at_589_nm": 0.021, "abbe_number": 33, "onset_of_direct_absorption_at_1_per_μm_eV": 3.6, "onset_above_band_gap_eV": 0.07, "onset_of_direct_absorption_at_10_per_μm_eV": 4.84, "direct_absorption_at_589_nm_per_μm": 0, "efficiency_of_an_ideal_solar_cell_0.5_μm_thick_by_direct_absorption_percent": 0.8}, "structure": {"cell": {"a": 4.656, "b": 7.334, "c": 7.517, "alpha": 106.6, "beta": 102.21, "gamma": 90.44}, "sites": [["Pb", "2i", 0.1701, 0.3519, 0.2938], ["Os", "2i", 0.3509, 0.1847, 0.7826], ["F", "2i", 0.0492, 0.0571, 0.842], ["F", "2i", 0.1118, 0.1844, 0.5444], ["F", "2i", 0.2116, 0.4208, 0.9002], ["F", "2i", 0.2815, 0.5642, 0.5924], ["F", "2i", 0.3447, 0.6852, 0.2747], ["F", "2i", 0.4153, 0.8037, 0.9764], ["F", "2i", 0.4829, 0.9472, 0.6689]], "relaxed_in": "r²SCAN+rVV10", "starting_structure": "a guess, made by putting other elements into another crystal's structure, and relaxing or resizing it with learned potentials"}, "ground_state": {"method": "r²SCAN+rVV10", "program": "dft", "energy_above_hull_meV_per_atom": 0, "magnetic_order": "antiferromagnetic"}, "notes_on_the_results": {"notes": ["Every transition is moved up by 1.47 eV, which makes the least direct gap 3.59 eV, as in HSE06. The band gap in HSE06 is 3.53 eV, and without phonons nothing is absorbed between the two.", "The transition across r²SCAN+rVV10's least direct gap is forbidden or nearly so: its Kane energy 2|p|²/m is under 0.01 eV. The first transition at that point whose mean Kane energy is 1 eV or more lies 3.05 eV higher.", "The polarisations' onsets lie close together: their spread, from where one reaches 1 per μm to where all do, is 0.03 eV.", "Up to 11 eV, the mean ε₂, smoothed by 0.1 eV, has 6 peaks, of which the lowest in energy and the most prominent are 0.44 at 3.7 eV, 0.83 at 4.9 eV, 4.7 at 6.7 eV and 6.2 at 10.3 eV.", "In a magnet one shift for all transitions is crude, and those within an ion's own shell, which colour many such crystals, are missing. Local fields would lower the index and the absorption most for light polarised perpendicular to its chains. With Pb, spin–orbit coupling could lower the edge by anything from almost nothing to about 1.2 eV, and no value from this spectrum is corrected for that. If p, d or f levels of Pb and Os form a band edge, spin–orbit coupling mixes them, which can brighten a weak or forbidden transition, though not one that parity forbids.", "The remaining notes are on the crystal's structure and ground state.", "The ground state's band edges weren't searched for again with spin–orbit coupling, so its gap with that may be too wide."]}, "run_times": {"this_property": ["HSE06 single point with band energies (36 atoms, 18 k-points, bands at 8 k-points, spin-polarised): 50 s on 32 vCPUs (AMD EPYC).", "r²SCAN+rVV10 single point with independent-particle optics (36 atoms, 80 k-points, 282 bands, k·p interpolation between the k-points, spin-polarised): 2.2 min on 16 vCPUs (AMD EPYC).", "r²SCAN+rVV10 single point with independent-particle optics (36 atoms, 80 k-points, 1 k-point for the optics, 71 empty bands, spin-polarised): 75 s on 16 vCPUs (AMD EPYC).", "Together these used 82 vCPU-minutes."]}}